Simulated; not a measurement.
{"formula": "TlAgFeBr4", "space_group": "I-4", "property": "electric field gradients and quadrupole couplings", "method": {"name": "r²SCAN+U+rVV10 (U = 2.5 eV on Fe)", "program": "dft", "known_error": "In our tests on 74 crystals, none a known magnet or with a U, 83 quadrupole couplings lay typically 10% from the measured ones, but small ones can be far off, and in four salts with nearly degenerate d orbitals Fe's Mössbauer splittings were mostly 1.6 to 3 times too large."}, "notes": ["The gradients are for atoms at rest. Vzz is the tensor's principal value of largest size. A coupling is the size of eQVzz/h, for the isotope's tabulated quadrupole moment Q (Stone, IAEA, INDC(NDS)-0833, 2021).", "Spin–orbit coupling is left out, which can move the gradients at and beside Tl. In our tests it moved some heavy elements' by next to nothing, and Bi's in Bi₂Se₃ by over half.", "We haven't compared a gradient at Tl with measurement, so the known error doesn't cover it.", "The gradients are those of the magnetic state, whose order, uneven filling of the orbitals or slight distortion can give a site a gradient or an asymmetry that the structure's symmetry forbids. Where it makes a site's atoms differ, the largest is given. An NQR line leaves out the hyperfine field of that order, which would split it.", "The remaining notes are on the crystal's structure and ground state.", "In our tests on five chlorides and bromides, the gap in r²SCAN with a U was up to 1.5 eV too narrow.", "r²SCAN+U+rVV10 can choose the wrong magnetic order, or give one to a crystal that really has none."], "caution": "The crystal's structure or ground state is in some doubt; see the notes after the results.", "structure": {"cell": {"a": 7.531, "c": 8.103}, "sites": [["Tl", "2a", 0, 0, 0], ["Ag", "2b", 0, 0, 0.5], ["Fe", "2c", 0, 0.5, 0.25], ["Br", "8g", 0.1903, 0.2514, 0.3483]], "relaxed_in": "r²SCAN+U+rVV10 (U = 2.5 eV on Fe)", "starting_structure": "a calculated one from the Alexandria database"}, "values": {"sites": {"Tl": {"Vzz_1e21_V_per_m2": 6.46, "asymmetry": 0.0}, "Ag": {"Vzz_1e21_V_per_m2": 5.21, "asymmetry": 0.0}, "Fe": {"Vzz_1e21_V_per_m2": 28.6, "asymmetry": 0.0}, "Br": {"Vzz_1e21_V_per_m2": 12.5, "asymmetry": 0.8, "Vzz_axis": "at 21° to its shortest bond (to Fe)", "isotope": "79Br", "quadrupole_coupling_size_MHz": 93.1, "highest_NQR_line_MHz": 51.2}}}, "ground_state": {"method": "r²SCAN+U+rVV10", "program": "dft", "energy_above_hull_meV_per_atom": 122, "magnetic_order": "ferromagnetic", "kind_of_order_is_decided_in_this_method": false}, "notes_on_the_results": {"notes": ["By Löwdin's projections, Br's p orbital along the axis of Vzz holds 1.79 electrons, and the two across it 1.86 each on average. These counts move charge from anions to cations, so they compare only between sites with like neighbours, and to about 0.03 electron. In our tests an imbalance of under 0.2 electron followed the gradient poorly.", "The remaining notes are on the crystal's structure and ground state.", "The crystal's relaxation moved far from the starting structure.", "The magnetic order is undecided, since the lowest states are too close to rank with confidence.", "The gap depends on the order: in r²SCAN+U+rVV10 and on the same k-points, another state, with opposed spins and no net moment, has a gap that is 0.10 eV wider.", "The electrons with a U may settle in several states, and this is the lowest that a search found in this cell."]}, "run_times": {"this_property": ["r²SCAN+U+rVV10 single point with electric field gradients (7 atoms, 192 k-points, spin-polarised): 98 s on 4 vCPUs (Intel Xeon).", "r²SCAN+U+rVV10 single point (7 atoms, 192 k-points, spin-polarised): 2.5 min on 4 vCPUs (Intel Xeon).", "Together these used 17 vCPU-minutes."]}}